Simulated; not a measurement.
{"formula": "Li3TaO4", "space_group": "C2/m", "property": "orbital make-up of the electronic states", "method": {"name": "r²SCAN, with Löwdin's projections of the states", "program": "our DFT code", "known_error": "In our tests on 61 crystals, our DFT code and VASP agreed within 0.05 eV on a centre and 1 point on a share nine times in ten, but another choice of orbitals often changes a share by 10 to 60% of itself, and typically moves a centre by 0.1 eV, or by 0.3 for an early metal's d and 0.7 for a metal's p."}, "notes": ["Our DFT code projects the states on free atoms' orbitals, made orthogonal by Löwdin's method, and our own script averages over energy, so counts and shares are approximate.", "A shell's centre is the mean energy of the middle 80% of its filled states, over all its element's atoms, and its marks are the means around their 10% and 90% points. Its count includes its share of the bonds, so a formally empty shell has one too.", "What a shell has below the lowest energy that is counted, as in the 2s bands of N, O and F, is left out, so its count can be short.", "Energies are from the valence-band top, and states are counted down to −12 eV. A shell may have gaps between its marks, so its centre is a mean and needn't be a level. Weight in a distant band can pull a mark far out, and the centre too.", "The shares of the highest filled and the lowest empty state are means over any states that are degenerate with them. Those within 0.3 eV can differ, since a flatter band nearby can outweigh that state.", "The rest of the states lies in shells that aren't named, such as most elements' outer s, or in no orbital, as between the atoms. Most metals' empty p shells aren't projected on, so their neighbours' counts and shares take in part of that weight.", "These states are calculated without spin–orbit coupling, which would split Ta 5d.", "The remaining notes are on the crystal's structure and ground state.", "In a wide-gap oxide of Ti, V, Nb, Ta, Mo or W, the gap in r²SCAN is typically 0 to 15% below the measured edge of absorption, by our tests."], "caution": "The crystal's structure or ground state is in some doubt; see the notes after the results.", "values": {"filled_shells": {"Ta 5d": {"electrons_per_atom": 2.4, "centre_eV": -3.85, "lower_mark_eV": -4.9, "upper_mark_eV": -1.9}, "O 2p": {"electrons_per_atom": 5.1, "centre_eV": -2.14, "lower_mark_eV": -4.4, "upper_mark_eV": -0.4}}, "shares_within_0.3_eV_of_the_valence_band_top_percent": {"O 2p": 97, "Ta 5d": 1, "the rest": 2}, "shares_within_0.3_eV_of_the_conduction_band_bottom_percent": {"Ta 5d": 71, "O 2p": 20, "the rest": 9}, "shares_of_the_highest_filled_state_percent": {"O 2p": 99, "the rest": 1}, "shares_of_the_lowest_empty_state_percent": {"Ta 5d": 72, "O 2p": 18, "the rest": 10}}, "structure": {"cell": {"a": 9.82, "b": 3.041, "c": 5.113, "beta": 102.5}, "sites": [["Li", "2a", 0, 0, 0], ["Li", "4i", 0.2486, 0, 0.7925], ["Ta", "2d", 0, 0.5, 0.5], ["O", "4i", 0.1119, 0, 0.3907], ["O", "4i", 0.38, 0, 0.1451]], "relaxed_in": "r²SCAN", "starting_structure": "a calculated one from the Open Quantum Materials Database"}, "ground_state": {"method": "r²SCAN", "program": "our DFT code", "energy_above_hull_meV_per_atom": 60, "magnetic_order": "none"}, "notes_on_the_results": {"notes": ["The remaining notes are on the crystal's structure and ground state.", "The crystal lies 60 meV per atom above another structure of this formula, a measured one (COD 2202041) in space group C2/c."]}, "run_times": {"this_property": ["Our DFT code, r²SCAN single point with density of states (8 atoms, 405 k-points, 3,971-point k-mesh for the density of states): 14 s on 16 vCPUs (AMD EPYC)."]}}